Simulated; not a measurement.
{"material": "amorphous SiO₂/largely crystalline HfO₂ with an oxide layer of 50% Be and 50% In", "family": "dipole layers between amorphous silica and largely crystalline hafnia", "design": {"dopant": "Be", "codopant": "In", "share": 50}, "added_cations_1e14_per_cm2": {"Be": 3.63, "In": 3.63}, "method": "Learned potentials made this structure. NEP89 quenched the two films, and PET-MAD relaxed them, and then, with every mass set to 25 u, melted the middle of the stack at 5000 K, held it at 3200 K for 4.5 ps, cooled it to 1400 K in 9 ps and then to 100 K, and relaxed it. r²SCAN at 500 eV (PAW, Γ point, dipole correction) then relaxed it for up to 12 steps, towards 0.12 eV/Å. Atoms tagged 0 stayed where the potentials put them, and those tagged 2 moved as one body. The undoped stacks' and crystalline oxides' values were calculated beforehand in the DFT code, with the same PAW files. A threshold shift is the vacuum step of a blank, which is the same stack with a layer of HfO₂, less this stack's.", "check_against_measurements": "This method missed its check: for six elements, differences between mean shifts were 0.32 V off, where 0.25 was allowed and predicting no change gives 0.44. That supports a large change's direction, and not its size. The other quantities are unchecked. No measured shift was compared for Be. No measured shift was compared for In.", "limits": "There is no silicon channel, gate metal or fixed charge, and the layer was put at the interface by hand. The potentials have no explicit long-range electrostatics. PET-MAD's energies favour large dipoles more than r²SCAN's do, so it probably exaggerates differences between layers. The slab's free faces can set its gap. The melt's height is fixed by an assumed volume for each oxide, which the added thickness mostly repeats.", "note": "This is one small glass. Its step scatters from glass to glass by 0.6 to 1.2 V, depending on the layer, so only the mean of many is a prediction. A state's shares are as the DFT code divides it among the atoms, and another division would give other shares.", "zero_of_the_shifts": "The blank only adds HfO₂ to HfO₂, which should shift nothing, yet its vacuum step lies 0.26 ± 0.05 V from that of the stack with no layer, for an unknown cause. So the zero of these shifts is unsure by about that much, and those from the blank were mostly more negative than the measured ones. This layer's mean shift is negative from the blank and positive from the stack with no layer, so the calculation doesn't show which way it moves a threshold.", "threshold_shift_of_all_cells_V": {"mean": -0.078, "standard_error": 0.077, "cells": 125, "mean_from_the_stack_with_no_layer": 0.182}, "r2SCAN": {"vacuum_step_hafnia_less_silica_eV": -0.591, "slab_gap_eV": 2.772, "highest_filled_state_shares": {"O": 0.95, "Si": 0.0, "Hf": 0.05, "Be": 0.0, "In": 0.0}, "lowest_empty_state_shares": {"O": 0.53, "Si": 0.02, "Hf": 0.08, "Be": 0.02, "In": 0.34}, "threshold_shift_V": -0.798, "largest_force_left_eV_per_angstrom": 0.069, "dopants": {"Be": {"effective_coordination_number": 3.28, "oxygen_bond_angstrom": 1.563, "share_of_its_oxygens_on_Si": 0.5, "share_of_its_oxygens_on_Hf": 0.5}, "In": {"effective_coordination_number": 4.73, "oxygen_bond_angstrom": 2.136, "share_of_its_oxygens_on_Si": 0.31, "share_of_its_oxygens_on_Hf": 0.56}}, "Si_O_Si_bridges": 45, "oxygens_on_one_Si": 7, "O_O_bonds": 0}, "structure_from_the_learned_potentials": {"cell_angstrom": [10.5, 10.5, 28.0], "elements": "O O O Si O O Si Si O O O O O O Si O O Si Si O O O Si O O Si Si Si Si O O O Si Si O O O O O O O O O Si O Si O O O O O O Si Si Si O Si O Si O Si O O Si O Si Si O O O O O O O Hf O O O Hf O O O Hf O O O O Hf Hf Hf O Hf Hf Hf O Hf Hf O Hf O Hf Hf O O O Hf Hf O O O O O Hf O O O Hf O O O Hf Hf O Hf O Hf Hf O O O O O O O O O Hf O O O O O O O Be O O O In O In O O O Be Be In Be O O In O", "tags": "001010111011001110000110000011110101011110001100110011000111111100001100212122211211121222112121112111212212211112122212222121111112221122221212111111111111111111", "positions_angstrom": [[1.993, 1.491, 8.755], [4.124, 2.274, 7.358], [9.806, 0.275, 12.171], [9.264, 4.665, 5.834], [8.607, 9.291, 10.34], [5.684, 2.677, 5.326], [4.7, 10.377, 9.414], [3.905, 3.725, 11.122], [8.231, 1.215, 9.817], [8.797, 4.752, 7.388], [5.712, 1.096, 9.794], [1.256, 5.833, 9.685], [2.145, 7.383, 7.818], [10.11, 0.345, 8.51], [6.408, 5.288, 10.438], [7.989, 9.251, 13.547], [3.604, 3.488, 9.564], [0.971, 0.713, 7.747], [4.201, 2.12, 5.752], [4.209, 0.537, 5.39], [8.827, 8.846, 5.843], [4.135, 2.34, 11.896], [8.696, 10.367, 9.103], [0.707, 1.694, 6.464], [6.186, 9.282, 5.823], [2.077, 8.446, 6.585], [9.853, 7.606, 6.153], [4.667, 9.713, 6.211], [3.258, 0.962, 11.792], [3.485, 6.947, 10.7], [7.769, 5.216, 11.305], [6.562, 4.548, 9.002], [0.854, 7.152, 8.782], [8.506, 3.763, 11.164], [7.365, 2.613, 7.457], [5.193, 4.666, 11.321], [4.688, 10.034, 7.799], [5.132, 9.054, 10.204], [1.373, 6.82, 12.176], [0.648, 8.242, 9.971], [10.278, 1.82, 14.041], [10.065, 7.369, 7.779], [2.804, 2.816, 5.179], [7.881, 3.848, 8.375], [3.403, 0.317, 10.312], [6.972, 1.323, 10.78], [1.689, 9.894, 7.19], [1.978, 3.761, 7.456], [9.752, 3.604, 12.115], [6.058, 6.806, 10.143], [3.549, 8.567, 5.91], [7.71, 10.076, 7.846], [0.584, 0.789, 13.028], [2.205, 5.988, 11.008], [2.926, 2.761, 8.325], [8.186, 3.61, 5.16], [1.425, 3.113, 6.071], [1.747, 1.487, 12.143], [8.65, 9.613, 12.007], [7.081, 0.125, 11.9], [4.94, 7.65, 10.934], [7.219, 2.747, 11.488], [3.881, 10.483, 12.977], [0.719, 8.255, 11.583], [9.304, 6.249, 5.417], [7.235, 2.443, 5.835], [7.643, 9.903, 6.236], [7.726, 0.898, 5.544], [8.908, 3.611, 9.6], [2.637, 4.588, 11.66], [0.268, 4.088, 5.5], [0.856, 7.983, 5.602], [8.258, 4.841, 22.787], [5.08, 2.952, 17.418], [1.714, 3.088, 22.411], [2.61, 1.454, 17.212], [8.256, 1.342, 22.783], [0.243, 10.089, 21.026], [9.629, 8.338, 21.312], [4.016, 1.357, 19.275], [10.366, 1.821, 16.668], [0.241, 3.09, 21.024], [6.113, 1.3, 17.029], [5.069, 10.249, 17.582], [9.419, 4.922, 19.147], [2.966, 10.096, 20.828], [7.11, 5.526, 17.6], [1.715, 10.089, 22.413], [1.715, 6.588, 22.407], [6.966, 6.589, 22.415], [5.861, 5.124, 15.198], [3.094, 3.04, 18.492], [4.381, 8.341, 21.31], [1.247, 0.293, 16.264], [3.009, 8.341, 22.779], [8.693, 1.526, 15.575], [8.42, 6.619, 18.805], [1.465, 6.71, 17.704], [6.962, 3.088, 22.412], [8.244, 6.664, 15.19], [9.835, 3.113, 18.23], [8.07, 4.846, 15.739], [0.566, 1.34, 22.839], [4.517, 6.831, 17.206], [3.009, 4.838, 22.778], [9.629, 1.339, 21.312], [9.395, 9.965, 18.285], [5.818, 8.343, 22.84], [5.491, 3.088, 21.022], [9.789, 9.848, 16.054], [6.584, 0.937, 15.12], [5.296, 7.764, 12.53], [5.184, 4.906, 17.059], [2.967, 6.591, 20.824], [3.085, 4.6, 16.925], [5.493, 6.591, 21.025], [4.376, 1.338, 21.312], [0.568, 4.842, 22.837], [5.157, 8.56, 15.174], [8.217, 10.089, 20.828], [6.964, 10.089, 22.412], [9.627, 4.84, 21.312], [8.259, 8.339, 22.785], [1.367, 5.519, 16.167], [0.568, 8.336, 22.838], [3.116, 6.597, 18.707], [3.124, 10.218, 18.527], [8.383, 3.298, 14.446], [9.701, 8.162, 19.205], [7.934, 2.924, 16.911], [4.184, 4.874, 19.154], [8.215, 6.589, 20.829], [0.243, 6.588, 21.018], [5.817, 4.839, 22.836], [2.909, 8.228, 14.099], [9.61, 1.327, 19.184], [4.38, 4.839, 21.308], [5.815, 1.338, 22.838], [2.962, 3.085, 20.824], [3.008, 1.341, 22.787], [0.998, 10.063, 18.175], [8.213, 3.093, 20.828], [1.214, 3.538, 18.476], [5.495, 10.09, 21.019], [1.919, 6.984, 13.964], [10.027, 4.68, 16.434], [0.649, 6.983, 14.892], [3.899, 8.39, 19.157], [9.46, 8.178, 14.679], [2.784, 5.78, 14.523], [4.692, 6.589, 14.17], [9.77, 8.282, 12.328], [2.815, 9.435, 16.504], [7.869, 0.468, 17.359], [3.557, 8.778, 15.385], [2.546, 9.523, 13.328], [5.927, 9.89, 13.62], [9.528, 3.05, 13.46], [1.386, 10.418, 14.201], [1.716, 9.394, 12.024], [5.865, 8.402, 17.161], [7.695, 8.321, 17.903]]}, "structure_after_r2SCAN": {"cell_angstrom": [10.5, 10.5, 28.0], "elements": "O O O Si O O Si Si O O O O O O Si O O Si Si O O O Si O O Si Si Si Si O O O Si Si O O O O O O O O O Si O Si O O O O O O Si Si Si O Si O Si O Si O O Si O Si Si O O O O O O O Hf O O O Hf O O O Hf O O O O Hf Hf Hf O Hf Hf Hf O Hf Hf O Hf O Hf Hf O O O Hf Hf O O O O O Hf O O O Hf O O O Hf Hf O Hf O Hf Hf O O O O O O O O O Hf O O O O O O O Be O O O In O In O O O Be Be In Be O O In O", "tags": "001010111011001110000110000011110101011110001100110011000111111100001100212122211211121222112121112111212212211112122212222121111112221122221212111111111111111111", "positions_angstrom": [[1.993, 1.491, 8.755], [4.124, 2.274, 7.358], [9.685, 0.303, 12.199], [9.264, 4.665, 5.834], [8.556, 9.301, 10.322], [5.684, 2.677, 5.326], [4.685, 10.384, 9.409], [3.874, 3.725, 11.128], [8.215, 1.229, 9.802], [8.797, 4.752, 7.388], [5.687, 1.118, 9.767], [1.224, 5.817, 9.662], [2.145, 7.383, 7.818], [10.11, 0.345, 8.51], [6.376, 5.288, 10.427], [7.838, 9.188, 13.469], [3.592, 3.492, 9.566], [0.971, 0.713, 7.747], [4.201, 2.12, 5.752], [4.209, 0.537, 5.39], [8.827, 8.846, 5.843], [4.064, 2.334, 11.901], [8.688, 10.38, 9.098], [0.707, 1.694, 6.464], [6.186, 9.282, 5.823], [2.077, 8.446, 6.585], [9.853, 7.606, 6.153], [4.667, 9.713, 6.211], [3.186, 0.956, 11.773], [3.415, 6.963, 10.675], [7.745, 5.238, 11.284], [6.556, 4.547, 8.994], [0.854, 7.152, 8.782], [8.486, 3.785, 11.164], [7.365, 2.613, 7.457], [5.173, 4.652, 11.32], [4.688, 10.034, 7.799], [5.106, 9.058, 10.203], [1.274, 6.801, 12.135], [0.585, 8.233, 9.945], [10.261, 1.855, 14.041], [10.065, 7.369, 7.779], [2.804, 2.816, 5.179], [7.881, 3.848, 8.375], [3.385, 0.32, 10.297], [6.946, 1.341, 10.754], [1.689, 9.894, 7.19], [1.978, 3.761, 7.456], [9.718, 3.639, 12.134], [5.988, 6.796, 10.13], [3.549, 8.567, 5.91], [7.71, 10.076, 7.846], [0.498, 0.817, 12.997], [2.153, 5.988, 10.994], [2.926, 2.761, 8.325], [8.186, 3.61, 5.16], [1.425, 3.113, 6.071], [1.665, 1.476, 12.084], [8.552, 9.62, 11.983], [7.017, 0.141, 11.863], [4.877, 7.651, 10.914], [7.197, 2.766, 11.46], [3.766, 10.458, 12.956], [0.636, 8.248, 11.554], [9.304, 6.249, 5.417], [7.235, 2.443, 5.835], [7.643, 9.903, 6.236], [7.726, 0.898, 5.544], [8.905, 3.622, 9.604], [2.614, 4.604, 11.657], [0.268, 4.088, 5.5], [0.856, 7.983, 5.602], [7.966, 4.797, 22.689], [4.81, 2.905, 17.308], [1.422, 3.044, 22.313], [2.362, 1.431, 17.106], [7.964, 1.298, 22.685], [-0.05, 10.045, 20.928], [9.337, 8.294, 21.214], [3.731, 1.32, 19.187], [10.1, 1.752, 16.623], [-0.052, 3.046, 20.926], [5.904, 1.29, 16.904], [4.834, 10.268, 17.508], [9.168, 4.881, 19.06], [2.673, 10.052, 20.73], [6.888, 5.45, 17.5], [1.422, 10.045, 22.316], [1.423, 6.544, 22.309], [6.673, 6.545, 22.317], [5.643, 5.052, 15.111], [2.845, 3.001, 18.407], [4.088, 8.297, 21.212], [1.03, 0.272, 16.174], [2.717, 8.297, 22.682], [8.488, 1.446, 15.475], [8.18, 6.574, 18.715], [1.207, 6.661, 17.593], [6.669, 3.044, 22.314], [8.062, 6.577, 15.074], [9.576, 3.07, 18.157], [7.832, 4.775, 15.634], [0.274, 1.296, 22.742], [4.282, 6.78, 17.113], [2.717, 4.794, 22.68], [9.336, 1.295, 21.214], [9.16, 9.932, 18.194], [5.525, 8.299, 22.742], [5.198, 3.044, 20.924], [9.575, 9.827, 15.916], [6.373, 0.897, 14.997], [5.199, 7.755, 12.514], [4.97, 4.858, 16.98], [2.675, 6.547, 20.726], [2.839, 4.599, 16.887], [5.201, 6.547, 20.927], [4.084, 1.294, 21.214], [0.276, 4.798, 22.739], [4.956, 8.532, 15.13], [7.924, 10.045, 20.731], [6.672, 10.045, 22.314], [9.334, 4.796, 21.214], [7.967, 8.295, 22.687], [1.13, 5.45, 16.078], [0.276, 8.292, 22.74], [2.857, 6.528, 18.596], [2.872, 10.177, 18.443], [8.24, 3.224, 14.354], [9.444, 8.121, 19.107], [7.659, 2.838, 16.798], [3.947, 4.83, 19.072], [7.923, 6.545, 20.731], [-0.049, 6.544, 20.92], [5.524, 4.795, 22.739], [2.734, 8.183, 14.035], [9.33, 1.276, 19.094], [4.088, 4.795, 21.21], [5.522, 1.294, 22.74], [2.67, 3.041, 20.727], [2.715, 1.297, 22.69], [0.752, 10.03, 18.075], [7.92, 3.049, 20.73], [0.957, 3.472, 18.375], [5.203, 10.046, 20.921], [1.747, 6.931, 13.91], [9.779, 4.607, 16.36], [0.454, 6.919, 14.803], [3.659, 8.337, 19.046], [9.272, 8.113, 14.615], [2.6, 5.727, 14.46], [4.5, 6.565, 14.131], [9.696, 8.304, 12.303], [2.594, 9.391, 16.43], [7.634, 0.39, 17.232], [3.365, 8.744, 15.326], [2.422, 9.499, 13.271], [5.787, 9.822, 13.561], [9.473, 3.058, 13.469], [1.282, 10.39, 14.124], [1.646, 9.384, 11.943], [5.577, 8.4, 17.148], [7.437, 8.258, 17.805]]}, "run_times": ["melt and quench of 2 cells with the learned potential PET-MAD, 64 runs (162 atoms): 2,107 to 5,176 s each on 4 vCPUs (AMD EPYC, Intel Xeon).", "r²SCAN relaxation, 128 runs (162 atoms): 114 to 849 s each on 16 vCPUs (AMD EPYC, Intel Xeon).", "HSE06 single point, 4 runs (162 atoms): 663 to 802 s each on 16 vCPUs (Intel Xeon)."]}